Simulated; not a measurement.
{"formula": "TmAgHfS4", "space_group": "Imma", "property": "Bader charges", "method": {"name": "r²SCAN, with Bader's analysis of the density", "program": "our DFT code", "known_error": "In our tests on ten compounds of lanthanides with 4f in the core, our DFT code's charge on the lanthanide was 0.03 to 0.08 e higher than VASP's, and no other element's differed by more."}, "notes": ["A Bader charge is not an oxidation state: in a salt it's usually smaller, and in an alloy it also counts how the atoms share the space.", "Our own script averages the atoms' charges, and gives any maximum of the density on a bond between two like atoms of a non-metal or metalloid to those atoms.", "The values leave out spin–orbit coupling.", "The remaining notes are on the crystal's structure and ground state.", "Tm is calculated as trivalent, with its 4f electrons held in the core, so their moment and levels are left out. Its PAW file is pslibrary's, regenerated with an added f projector that was set by agreement with VASP.", "Tm's empty 4f level may really lie below the conduction band, and narrow the gap.", "r²SCAN puts Cu's and Ag's filled d levels too high, so such a compound's gap is typically 0.6 to 1.1 eV too narrow, and can close.", "The ground state's values with spin–orbit coupling are our DFT code's without it, plus the changes that VASP finds in r²SCAN, since our DFT code can't add it with our PAW files that hold 4f electrons in the core."], "values": {"mean_charges_e": {"Ag": 0.5, "Tm": 1.98, "Hf": 2.27, "S": -1.19}, "mean_basin_volumes_Å3": {"Ag": 22.7, "Tm": 14.3, "Hf": 12.4, "S": 27.9}}, "structure": {"cell": {"a": 7.559, "b": 7.806, "c": 10.913}, "sites": [["Ag", "4e", 0, 0.25, 0.6275], ["Tm", "4a", 0, 0, 0], ["Hf", "4c", 0.25, 0.25, 0.25], ["S", "8h", 0, 0.0259, 0.2473], ["S", "8i", 0.2403, 0.25, 0.0179]], "relaxed_in": "r²SCAN", "starting_structure": "a calculated one from the Alexandria database"}, "ground_state": {"method": "r²SCAN", "program": "our DFT code", "energy_above_hull_meV_per_atom": 0, "magnetic_order_without_4f_moments": "none"}, "run_times": {"this_property": ["Our DFT code, r²SCAN single point with Bader charges (14 atoms, 5×5×5 k-mesh): 48 s on 4 vCPUs (Intel Xeon)."]}}